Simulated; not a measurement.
{"formula": "BaCa(CO3)2", "space_group": "P321", "property": "quasiparticle band gap", "method": {"name": "G₀W₀ from r²SCAN, without phonons or spin–orbit coupling, but for the values that name the coupling", "program": "dft", "known_error": "In our tests on 11 crystals to which it gave over 7 eV, G₀W₀ from r²SCAN missed the measured band gap by 0.45 eV on average and by up to 0.9, and was too wide in all five oxides and too narrow in three of four fluorides."}, "notes": ["For the gap with spin–orbit coupling, each band edge is moved as the coupling moves it in r²SCAN.", "Excitons absorb light below this gap: by some tens of meV in a covalent semiconductor, by up to several tenths of an eV in an oxide, and by 1 to 4 eV where molecular ions or separate groups, such as NO₂⁻ or VO₄³⁻, hold them.", "The DFT code gives the quasiparticle levels, and our own scripts extrapolate them in plane waves and k-points and interpolate them onto a denser mesh of k-points."], "caution": "Some of these results are doubtful; see the notes after them.", "values": {"band_gap_eV": 7.75, "gap_type": "indirect, but nearly direct", "valence_top_at": "A", "conduction_bottom_at": "Γ", "least_direct_gap_eV": 7.76, "least_direct_gap_at": "Γ", "numerical_error_eV": 0.11, "quasiparticle_weight_at_valence_top": 0.8, "quasiparticle_weight_at_conduction_bottom": 0.85, "gap_between_the_same_states_in_r²SCAN_eV": 4.79, "gap_between_the_same_states_with_bare_exchange_eV": 15.4, "band_gap_with_spin_orbit_eV": 7.75, "least_direct_gap_with_spin_orbit_eV": 7.76}, "structure": {"cell": {"a": 8.69, "c": 6.125}, "sites": [["Ba", "3e", 0.3122, 0, 0], ["Ca", "3f", 0.6387, 0, 0.5], ["C", "2c", 0, 0, 0.2656], ["C", "2d", "1/3", "2/3", 0.1833], ["C", "2d", "1/3", "2/3", 0.6439], ["O", "6g", 0.0051, 0.8547, 0.2593], ["O", "6g", 0.1791, 0.6539, 0.1807], ["O", "6g", 0.1902, 0.5139, 0.6401]], "relaxed_in": "r²SCAN", "starting_structure": "a measured one from the Crystallography Open Database"}, "ground_state": {"method": "r²SCAN", "program": "dft", "energy_above_hull_meV_per_atom": 0, "band_gap_eV": 4.79, "magnetic_order": "none"}, "notes_on_the_results": {"notes": ["Other k-points, in another valley or along a flat band, lie so near an edge in energy that whether the gap is direct is too close to tell. Taken at face value, the valence band is 0.01 eV lower at Γ than at A.", "In r²SCAN the valence-band top is at Γ, where G₀W₀'s band is too near its own top to tell which is higher.", "On 18 k-points, with the screening and the empty bands cut off at 100 eV, G₀W₀'s gap is an unconverged 7.27 eV. Extrapolating the mesh, from 9 and 18 points, changes that by −0.01 eV. Extrapolating the basis, by runs with harder PAW files and cutoffs of up to 260 eV on a coarser mesh, and by a remainder that is fitted to higher cutoffs in small cells, changes it by +0.49 eV. The numerical error is about ±0.11 eV, mostly from the basis.", "Leaving out phonons usually makes so wide a gap wider than the real one, but G₀W₀ itself can fall short here, and the two errors then partly cancel: against measured gaps with the phonons' narrowing removed, G₀W₀ from r²SCAN was 0.3 eV too narrow in MgO and 0.9 in LiF.", "Spin–orbit coupling changes r²SCAN's gap by under 0.02 eV."]}, "run_times": {"this_property": ["G₀W₀@r²SCAN quasiparticle energies with their ground state, 3 runs (30 atoms): from 28 s (2 k-points, 1,006 bands, 100 eV screening cutoff) to 66 s (9 k-points, 1,006 bands, 100 eV screening cutoff) on 4 vCPUs (AMD EPYC), summing to 2.4 min.", "G₀W₀@r²SCAN quasiparticle energies with their ground state, 2 runs (30 atoms): 38 s (2 k-points, 2,024 bands, 165 eV screening cutoff) and 51 s (18 k-points, 1,006 bands, 100 eV screening cutoff) on 16 vCPUs.", "G₀W₀@r²SCAN quasiparticle energies with their ground state (30 atoms, 2 k-points, 3,909 bands, 260 eV screening cutoff): 50 s on 60 vCPUs (Intel Xeon).", "r²SCAN single point with band energies (30 atoms, 36 k-points, bands at 5 k-points): 20 s on 4 vCPUs (AMD EPYC).", "r²SCAN+SOC single point with band energies (30 atoms, 36 k-points, with a search for the band edges over many further k-points): 33 s on 16 vCPUs (AMD EPYC).", "Together these used 93 vCPU-minutes."]}}